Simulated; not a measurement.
{"formula": "K5HBr4", "space_group": "I4/mmm", "property": "electric field gradients and quadrupole couplings", "method": {"name": "r²SCAN+rVV10", "program": "dft", "known_error": "In our tests on 74 crystals, 83 quadrupole couplings of various elements lay typically 10% from the measured ones, and within 25% four times in five, though small ones can be far off."}, "notes": ["The gradients are for atoms at rest. Vzz is the tensor's principal value of largest size. A coupling is the size of eQVzz/h, for the isotope's tabulated quadrupole moment Q (Stone, IAEA, INDC(NDS)-0833, 2021). A site's number counts its element's sites in the structure's order.", "Our tests had no ²H.", "The remaining notes are on the crystal's structure and ground state.", "The gap in r²SCAN+rVV10 is typically 20 to 30% too narrow, by our tests."], "values": {"sites": {"K1": {"Vzz_1e21_V_per_m2": -1.7, "asymmetry": 0.0, "isotope": "39K", "quadrupole_coupling_size_MHz": 2.47, "highest_NQR_line_MHz": 1.24}, "K2": {"Vzz_1e21_V_per_m2": 0.23, "asymmetry": 0.0, "isotope": "39K", "quadrupole_coupling_size_MHz": 0.334, "highest_NQR_line_MHz": 0.167}, "K3": {"Vzz_1e21_V_per_m2": 0.082, "asymmetry": 0.0, "isotope": "39K", "quadrupole_coupling_size_MHz": 0.119, "highest_NQR_line_MHz": 0.06}, "H": {"Vzz_1e21_V_per_m2": 0.039, "asymmetry": 0.0, "isotope": "2H", "quadrupole_coupling_size_MHz": 0.0027, "highest_NQR_line_MHz": 0.002}, "Br1": {"Vzz_1e21_V_per_m2": -0.24, "asymmetry": 0.0, "Vzz_axis": "along c (towards a neighbouring K)", "isotope": "79Br", "quadrupole_coupling_size_MHz": 1.79, "highest_NQR_line_MHz": 0.894}, "Br2": {"Vzz_1e21_V_per_m2": 0.71, "asymmetry": 0.0, "Vzz_axis": "along c (towards a neighbouring K)", "isotope": "79Br", "quadrupole_coupling_size_MHz": 5.3, "highest_NQR_line_MHz": 2.65}}}, "structure": {"cell": {"a": 4.572, "c": 31.931}, "sites": [["K", "2a", 0, 0, 0], ["K", "4e", 0, 0, 0.2001], ["K", "4e", 0, 0, 0.4073], ["H", "2b", 0, 0, 0.5], ["Br", "4e", 0, 0, 0.0987], ["Br", "4e", 0, 0, 0.3027]], "relaxed_in": "r²SCAN+rVV10", "starting_structure": "a calculated one from the Alexandria database"}, "ground_state": {"method": "r²SCAN+rVV10", "program": "dft", "energy_above_hull_meV_per_atom": 27, "magnetic_order": "none"}, "notes_on_the_results": {"notes": ["By Löwdin's projections, Br1's p orbital along the axis of Vzz holds 1.93 electrons, and the two across it 1.93 each on average; Br2's p orbital along the axis of Vzz holds 1.93 electrons, and the two across it 1.93 each on average. These counts move charge from anions to cations, so they compare only between sites with like neighbours, and to about 0.03 electron. In our tests an imbalance of under 0.2 electron followed the gradient poorly."]}, "run_times": {"this_property": ["r²SCAN+rVV10 single point with electric field gradients (10 atoms, 128 k-points): 18 s on 4 vCPUs (Intel Xeon).", "r²SCAN+rVV10 single point (10 atoms, 128 k-points): 75 s on 4 vCPUs (Intel Xeon).", "Together these used 6.2 vCPU-minutes."]}}